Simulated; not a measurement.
{"formula": "CaRuO3", "space_group": "P6_322", "property": "phonon spectrum", "method": {"name": "harmonic phonons by finite displacements in r²SCAN", "program": "Our DFT code for the forces and phonopy 4.13 for the interpolation, with our own scripts for the force constants and sums", "known_error": "In our tests of r²SCAN, 11 of 136 crystals with a measured structure had an imaginary mode, and in 7 crystals whose lowest mode was at 20i to 73i cm⁻¹, VASP's lay within 9 cm⁻¹ of it."}, "notes": ["The force constants are from frozen waves at 6 distinct wavevectors, on a superlattice that is at least 10 Å across.", "Its magnetic state has less symmetry than its space group, as has any distortion that comes with it, which can split modes, and where it makes two kinds of one named point, the softer is listed.", "The electrons are smeared by 0.15 eV, which weakens any anomaly that comes from the Fermi surface.", "The zone's boundary is listed only where a wave doubles the cell.", "The k-points can move a metal's low modes far: in our tests a denser mesh raised one by half in one metal, and made a large imaginary one real in another.", "The spectrum is that of this magnetic state, and weak moments that the real metal lacks could hide an instability.", "The dispersion's lines are in the reciprocal axes of the conventional cell, and run from Γ up to the wave that doubles the primitive cell. A point with * is interpolated, which is least sure for the lowest branches, and can make a real mode imaginary. The moments make some equivalent directions unlike. Each line is only one of those, and its indices don't say which.", "A negative frequency is an imaginary one.", "The remaining notes are on the crystal's structure and ground state.", "Without a U, r²SCAN can turn an insulating oxide or halide with moments into a metal.", "r²SCAN can give a metal moments that are too large, or that the real one lacks, and can choose the wrong order."], "caution": "Some of these results are doubtful; see the notes after them.", "values": {"has_imaginary_modes": true, "most_imaginary_frequency_cm-1": -214, "most_imaginary_at": "Γ", "highest_frequency_cm-1": 682, "optical_frequencies_at_gamma_cm-1": [-214, 108, 206, 208, 208, 224, 224, 228, 228, 248, 303, 303, 310, 310, 338, 419, 419, 435, 436, 437, 467, 552, 552, 571, 571, 578, 682], "frequencies_at_zone_boundary_cm-1": {"M": [-208, 53, 76, 130, 158, 159, 182, 188, 211, 212, 231, 234, 244, 302, 314, 315, 317, 322, 417, 418, 434, 442, 447, 451, 547, 570, 571, 584, 638, 662], "A": [104, 104, 129, 129, 178, 178, 219, 219, 223, 223, 243, 243, 302, 302, 342, 342, 357, 357, 440, 440, 452, 452, 488, 488, 562, 562, 573, 573, 631, 631], "L": [111, 111, 128, 128, 176, 176, 209, 209, 217, 217, 230, 230, 299, 299, 348, 348, 365, 365, 440, 440, 456, 456, 463, 463, 574, 574, 597, 597, 611, 611]}, "dispersion_cm-1": {"(ζ, 0, 0)": {"ζ = 0": [-214, 0, 0, 0, 108, 206, 208, 208, 224, 224, 228, 228, 248, 303, 303, 310, 310, 338, 419, 419, 435, 436, 437, 467, 552, 552, 571, 571, 578, 682], "ζ = 1/4*": [-211, 44, 52, 92, 121, 190, 192, 197, 214, 215, 236, 238, 245, 304, 308, 310, 315, 331, 418, 418, 435, 439, 440, 461, 549, 561, 574, 579, 599, 678], "ζ = 1/2": [-208, 53, 76, 130, 158, 159, 182, 188, 211, 212, 231, 234, 244, 302, 314, 315, 317, 322, 417, 418, 434, 442, 447, 451, 547, 570, 571, 584, 638, 662]}, "(ζ, ζ, 0)": {"ζ = 0": [-214, 0, 0, 0, 108, 206, 208, 208, 224, 224, 228, 228, 248, 303, 303, 310, 310, 338, 419, 419, 435, 436, 437, 467, 552, 552, 571, 571, 578, 682], "ζ = 1/3*": [-204, 53, 106, 109, 155, 172, 172, 204, 205, 223, 223, 224, 244, 309, 309, 310, 321, 321, 417, 417, 442, 444, 445, 446, 547, 548, 573, 630, 640, 641], "ζ = 1/2": [-208, 53, 76, 130, 158, 159, 182, 188, 211, 212, 231, 234, 244, 302, 314, 315, 317, 322, 417, 418, 434, 442, 447, 451, 547, 570, 571, 584, 638, 662]}, "(0, 0, ζ)": {"ζ = 0": [-214, 0, 0, 0, 108, 206, 208, 208, 224, 224, 228, 228, 248, 303, 303, 310, 310, 338, 419, 419, 435, 436, 437, 467, 552, 552, 571, 571, 578, 682], "ζ = 1/4*": [23, 44, 57, 134, 161, 165, 188, 202, 214, 223, 232, 245, 266, 321, 324, 330, 334, 344, 423, 437, 440, 445, 462, 476, 557, 560, 564, 575, 595, 669], "ζ = 1/2": [104, 104, 129, 129, 178, 178, 219, 219, 223, 223, 243, 243, 302, 302, 342, 342, 357, 357, 440, 440, 452, 452, 488, 488, 562, 562, 573, 573, 631, 631]}}, "density_of_states": {"bin_width_cm-1": 40, "percent_of_modes": [1, 3, 5, 6, 9, 14, 3, 7, 9, 1, 7, 13, 0, 3, 11, 4, 2, 0], "percent_imaginary": 1.5}, "mean_frequency_cm-1": null, "zero_point_energy_meV_per_atom": null, "vibrational_entropy_J_per_K_mol_atoms": null, "isochoric_heat_capacity_J_per_K_mol_atoms": null}, "structure": {"cell": {"a": 5.505, "c": 5.085}, "sites": [["Ca", "2c", "1/3", "2/3", 0.25], ["Ru", "2b", 0, 0, 0.25], ["O", "6g", 0.7191, 0, 0]], "relaxed_in": "r²SCAN", "starting_structure": "a calculated one from the Open Quantum Materials Database"}, "ground_state": {"method": "r²SCAN", "program": "our DFT code", "energy_above_hull_meV_per_atom": 66, "magnetic_order": "antiferromagnetic", "kind_of_order_is_decided_in_this_method": false}, "notes_on_the_results": {"notes": ["The imaginary modes weren't calculated again with more k-points, although too few can make one where the bands are steep.", "There are imaginary modes at 3 of the 6 wavevectors that were calculated. The lowest calculated mode is 214i cm⁻¹ at Γ. It has 75% of its kinetic energy on Ru and 23% on O. Ru moves furthest. So in r²SCAN the crystal would distort at 0 K, but that functional can invent such a mode in a magnetic metal. In our test it gave a stable ferromagnet (hcp Co) a mode of about 250i cm⁻¹ in two codes, where PBEsol has a real one at 266 cm⁻¹.", "The sums over the modes don't count as values, since they need every mode to be real. With every imaginary mode, which is 1.5% of all, taken as a real one of the same size, the sums over the zone give a mean frequency of 340 cm⁻¹, a zero-point energy of 63.2 meV per atom, and at 298 K an entropy of 19.5 and a heat capacity of 19.6 J/(K·mol of atoms). The lowest gap in the spectrum runs from 366 to 415 cm⁻¹.", "It's calculated as a metal, without LO–TO splitting, so if the real crystal has a gap, the top of each band of modes may be too low.", "The forces are those of its calculated antiferromagnetic order at 0 K.", "The remaining notes are on the crystal's structure and ground state.", "The crystal lies 66 meV per atom above another structure of this formula, a measured one (COD 1533864) in space group Pnma.", "The magnetic order is undecided, since the lowest states are too close to rank with confidence.", "The ground state leaves out spin–orbit coupling, which is strong on Ru, and can change or remove the moments, and with them the order and any gap."]}, "run_times": {"this_property": ["Our DFT code, r²SCAN single point, 74 runs (spin-polarised): from 35 s (20 atoms, 256 k-points) to 2.3 min (40 atoms, 128 k-points) on 16 vCPUs (AMD EPYC), summing to 1.8 h.", "phonopy, phonon spectrum and thermal properties from given force constants (10 atoms): 2 s on 4 vCPUs (AMD EPYC).", "phonopy, phonon density of states from given force constants (10 atoms): 2 s on 4 vCPUs (AMD EPYC).", "phonopy, phonon dispersion from given force constants (10 atoms): 1 s on 4 vCPUs (AMD EPYC).", "Together these used 29 vCPU-hours."]}}